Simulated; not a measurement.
{"formula": "BaSrCa2Cu", "space_group": "P4/mmm", "property": "magnetic ground state among collinear orders", "method": {"name": "r²SCAN", "program": "dft", "known_error": "On metals with no moment on V to Ni or in an f shell in our tests, it told rightly whether a magnet has a net moment or is an antiferromagnet in 4 of 7, gave moments to 7 of 18 that have no magnetic order, and made weak magnets' moments several times too large. Its competing phases and elements may have used any of our builds. Put on one zero, their energies agreed within 0.13 meV per atom in nine of ten, but about one magnetic run in fifty ended in another state."}, "notes": ["The moments are spins alone, and a site's is that within a sphere whose radius is about 0.4 of its atom's shortest bond.", "The polarisation is averaged over about 0.1 eV.", "r²SCAN can give a metal moments that are too large, or that the real one lacks, and can choose the wrong order."], "caution": "Some of these results are doubtful; see the notes after them.", "values": {"magnetic_order": "ferromagnetic", "kind_of_order_is_decided_in_this_method": true, "net_moment_μB_per_formula_unit": 0.16, "magnetisation_T": 0.009, "site_moments_μB": {"Ba": 0.13}, "spin_polarisation_at_fermi_level_percent": 1, "list_of_orders": [{"order": "parallel spins", "energy_meV_per_magnetic_atom": 0}, {"order": "no moments", "energy_meV_per_magnetic_atom": 30}]}, "structure": {"cell": {"a": 5.906, "c": 6.111}, "sites": [["Ba", "1a", 0, 0, 0], ["Sr", "1c", 0.5, 0.5, 0], ["Ca", "2e", 0, 0.5, 0.5], ["Cu", "1d", 0.5, 0.5, 0.5]], "relaxed_in": "r²SCAN", "starting_structure": "a calculated one from the Alexandria database"}, "ground_state": {"method": "r²SCAN", "program": "dft", "energy_above_hull_meV_per_atom": 64}, "notes_on_the_results": {"notes": ["By their coarse meshes of k-points, the list's energies can be several meV off.", "This is the lowest state found from six collinear starts. The list's distances and energies, per Ba, are from rougher runs with fewer k-points, on the structure relaxed from parallel spins. With the two compared states relaxed and with the full k-points, the best other state lies 28 meV per Ba higher."]}}